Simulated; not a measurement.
{"formula": "ZnO", "space_group": "F-43m", "property": "point defect", "of": {"defect": "Cu on Zn's site"}, "method": {"name": "r²SCAN supercell at one k-point, searched from several starting structures in PBEsol, corrected for its size, and set against HSE06's band edges", "program": "VASP 6.6.1, with our DFT code for the band edges and the permittivity, and pydefect 0.10.1 for the correction", "known_error": "Twenty-four acceptors' levels were 0.26 eV from measured ones on average, and mostly too deep; formation energies were 0.5 eV off for Schottky and Frenkel pairs, nearly all in halides, and a like calculation of neutral oxygen vacancies was 0.8 eV off."}, "notes": ["Where Cu has a partly filled d or f shell, its levels are less sure, since r²SCAN misplaces such a shell.", "O₂ is taken as no richer than at 1000 K and 1 bar, and all else is at 0 K.", "Each charge's spin was chosen in PBEsol, at a k-point that splits degenerate levels, so a higher one may be the true one. Only the nearest neighbours are listed, so longer bonds may be left out. HSE06 often makes so wide a gap too narrow, by a few tenths of an eV or, in the widest, by over 2 eV, so levels may lie further from one edge or both than is given, and one just inside the true gap may be missed. The edges' error also passes into the formation energies of charged states, and of those with a shallow or localised carrier.", "The remaining notes are on the crystal's structure and ground state.", "A real form can lie above another if it is made at high pressure or temperature. DFT can also misrank two forms, as r²SCAN puts rutile above anatase, and hcp Co above bcc.", "The gap of an oxide of Zn, Cd, In or tetravalent Sn in r²SCAN is often half the real one."], "caution": "Some of these results are doubtful; see the notes after them.", "values": {"host_band_gap_eV": 2.4, "stable_charges": null, "transition_levels": [{"charges": "+1/0", "above_valence_band_eV": null, "below_conduction_band_eV": null}], "formation_energy_with_fermi_level_at_valence_band_top_eV": {"+1": null, "0": 0.85, "-1": 3.36}, "formation_energy_with_fermi_level_in_mid_gap_eV": 0.85, "growth_for_these_energies": {"favours_the_defect": "most", "chemical_potentials_from_elements_at_0_K_eV": {"Cu": -0.44, "Zn": -2.15}, "in_equilibrium_with": ["solid CuO from the Materials Project"]}, "unpaired_electrons": {"+1": 2, "0": 1}}, "structure": {"cell": {"a": 4.553}, "sites": [["Zn", "4a", 0, 0, 0], ["O", "4c", 0.25, 0.25, 0.25]], "relaxed_in": "r²SCAN", "starting_structure": "a calculated one from the Materials Project"}, "ground_state": {"method": "r²SCAN", "program": "our DFT code", "energy_above_hull_meV_per_atom": 9, "magnetic_order": "none"}, "notes_on_the_results": {"notes": ["Charges from +1 to −3 were calculated, in a supercell of 54 atoms whose images lie 9.7 Å apart. There, at one mean-value k-point, away from Γ, VASP relaxed 15 defect structures with PBEsol, and then, with r²SCAN, the best at each charge that the defect held. A relaxation stops, often at its first step in the second functional, once it is predicted to gain under 4 meV more in the first or 8 meV in the second, and that gain is counted. One that runs out of steps may have up to 50 meV left. The size correction (after Kumagai and Oba) uses a static permittivity of 9.3.", "Aligned by the mean electrostatic potential, HSE06's valence-band top lies 0.91 eV below r²SCAN's, and its conduction-band bottom 0.37 eV above r²SCAN's, whose gap is 1.13 eV with the supercell's settings. Unless it is said below, a deep level stays put while those edges move, so its depth changes by that edge's shift.", "It isn't known whether the defect can turn negative.", "At a charge of 0, with one unpaired electron and 68% of the atoms' spin on one Cu, it has 4 O at 1.95 to 2.00 Å, where Zn had 4 O at 1.97 Å. At a charge of +1, with two unpaired electrons and 42% of the atoms' spin on one Cu, it has 4 O at 1.94 Å, where Zn had 4 O at 1.97 Å.", "The following capture's numbers are only for information, and aren't settled, since the energy of one of its two charges isn't. At a charge of +1 the defect can capture an electron from the conduction-band bottom, which frees 1.40 eV. The atoms then move, by 1.4 amu^½ Å in mass-weighted distance, and give 0.36 eV to phonons, so the emission peaks at 1.05 eV. Of that relaxation, 0.21 eV is the correction for the cell's size, mostly for the ions' polarisation beyond it. The motion and its forces are only those within the cell. By the forces that set off that motion, the phonons' mean energy is 59 meV. That makes the band 0.34 eV wide at half its height in the cold, and 0.38 eV at 300 K. The classical barrier to capture and the Huang–Rhys factor are too sensitive to the small forces that were left on the initial structure to be given. Any error in HSE06's gap passes into these energies. Stiff modes rule the phonons' mean energy, so a Huang–Rhys factor made from it would be a lower bound. In our tests in GaN, this method's emission peaks were 0.15 to 0.9 eV too low.", "This method gives each carrier all of its band edge's move from r²SCAN to HSE06, or none of it, though a carrier may really take a part. Carriers that several atoms near the defect share are given none, which may leave the calculated state too low at a charge of +1. Carriers in a wide orbital are given all of it, which raises the calculated state by 0.7 eV at a charge of −3, and may be too much. So the energy at a charge of +1 or −3 turns on that, and isn't settled. That leaves the list of stable charges and the level (+1/0) unsettled.", "These numbers aren't settled, and are only for information. The charges that came out stable are +1 and 0. With the Fermi level at the valence-band top, the formation energy came out at −0.15 eV at a charge of +1 and 12.20 eV at −3. Counted from the valence-band top, the runs put the level (+1/0) at 1.00 eV.", "The remaining notes are on the crystal's structure and ground state.", "The crystal lies 9 meV per atom above another structure of this formula, a measured one (COD 2300450) in space group P6_3mc."]}, "run_times": {"this_property": ["Our DFT code, r²SCAN single point (2 atoms, 7×7×7 k-mesh): 4 s on 4 vCPUs (AMD EPYC).", "Our DFT code, HSE06 single point (2 atoms, 9×9×9 k-mesh): 6 s on 16 vCPUs (AMD EPYC).", "Our DFT code, r²SCAN single point with band energies (2 atoms, 9×9×9 k-mesh, bands at 4 k-points): 6 s on 4 vCPUs (Intel Xeon).", "Our DFT code, r²SCAN DFPT Γ-point phonons, permittivity and Born charges with their ground state (2 atoms, 10×10×10 k-mesh, further k-points of its own for the field's response): 13 s on 4 vCPUs (AMD EPYC).", "pydefect, finite-size charge corrections, 16 runs: 1 to 3 s each on 4 vCPUs (AMD EPYC), summing to 34 s.", "Its runs, timed or not, include those on the perfect crystal, and any on an element, but not those behind its hull of competing phases."]}}